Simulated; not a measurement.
{"formula": "ScPd2Zn2", "space_group": "C2/m", "property": "surface energy and work function", "of": {"face": "(0 0 1)", "termination": "Zn, with Pd at 0.73 Å beneath it as cut"}, "method": {"name": "r²SCAN on a slab", "program": "dft", "known_error": "In our r²SCAN tests, work functions were 0.2 eV too low on average and up to 0.7 (37 faces of 16 crystals), and five elements' mean surface energies within 21% of measurement; compounds' are untested."}, "notes": ["The surface stress is rough: in our test on one face of a metal, it went from 0.8 to 1.9 N/m with the mesh and the thickness.", "The cut breaks 11.5 Pd–Zn (2.68 Å), 11.5 Sc–Zn (3.01 Å), 11.5 Zn–Zn (2.63 Å) and 5.8 Pd–Pd (2.81 Å) bonds per nm², for the two new faces together.", "The slab is bare and stoichiometric. A learned potential (PET-OMat) chose its cut and starting positions, from which r²SCAN relaxed it. A reconstruction may have been missed, and no other thickness was tried."], "structure": {"cell": {"a": 7.696, "b": 4.505, "c": 4.912, "beta": 111.54}, "sites": [["Sc", "2a", 0, 0, 0], ["Pd", "4i", 0.3807, 0, 0.204], ["Zn", "4i", 0.2483, 0, 0.6372]], "relaxed_in": "r²SCAN", "starting_structure": "a calculated one from the Alexandria database", "slab": {"atoms": 15, "thickness_A": 13.7, "surface_cell": {"a": 4.46, "b": 4.46, "gamma": 119.3}}}, "values": {"surface_energy_J_per_m2": 1.32, "work_function_eV": 4.67, "tensile_surface_stress_averaged_over_directions_N_per_m": 1.5, "outer_atoms_move_out_from_slab_middle_A": {"Zn": -0.02}}, "ground_state": {"method": "r²SCAN", "program": "dft", "energy_above_hull_meV_per_atom": 34, "magnetic_order": "none"}, "run_times": {"this_property": ["The learned potential PET-OMat, first guess at the structure, which DFT may not use (5 atoms): 13 s on 4 vCPUs (AMD EPYC).", "The learned potential PET-OMat, screening and relaxations of candidate slabs, 4 runs (at most 112 atoms): from 32 s (1 face) to 2.4 min (13 faces) on 16 vCPUs (AMD EPYC), summing to 4.2 min.", "r²SCAN relaxation in a fixed cell, 5 runs (cell with vacuum): from 33 s (15 atoms, 81 k-points, 6 steps) to 2.2 min (40 atoms, 32 k-points, 4 steps) on 16 vCPUs (Intel Xeon), summing to 7.8 min.", "r²SCAN single point, 10 runs: from 17 s (5 atoms, 2,535 k-points) to 4.0 min (40 atoms, 77 k-points, cell with vacuum) on 16 vCPUs, summing to 11 min.", "Together these used 6.2 vCPU-hours.", "These runs were for 5 cuts of its faces together."]}}